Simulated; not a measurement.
{"material": "ErH₂ on Si(110)", "family": "metallic compounds on silicon and germanium", "design": {"semiconductor": "Si", "face": "(110)", "contact": "ErH2"}, "name": "ErH₂ on Si(110)", "semiconductor": "Si", "semiconductor_face": "(110)", "contact": "ErH2", "contact_structure": "relaxed from COD 9009012", "contact_space_group": "Fm-3m", "spin": "none, so any magnetic order is left out", "terminating_element": null, "segregated_element": null, "method": "Periodic cells of alternating semiconductor and contact, each with two interfaces and its own orientation of the contact, which takes the strain. The learned potential PET-MAD chose each cell's endings and arrangement. Our DFT code then relaxed all but the semiconductor's middle in r²SCAN (PAW, 480 eV). A barrier joins r²SCAN's Fermi level to the bulk's HSE06 band edges through the electrostatic potential in that middle, with spin–orbit coupling in the valence edge. It and the interface energy are means of the cell's two interfaces. The interface energy is against the bulk semiconductor and the strained contact, whose strain energy is the learned potential's, at the chemical potentials given, which are in the middle of any range that is left free, and against the pure element for any added atoms. That with no reservoir has each cell at the potentials that favour it least, of those that the two crystals allow. A relaxation has settled once its forces are under 0.12 eV/Å and the next step promises under 0.03 eV, or once they are under 0.35 eV/Å and two steps have gained under 0.03 eV.", "check_against_measurements": {"summary": "This method failed its comparison with measurements on such contacts. Against published barriers of 12 compound contacts on Si and Ge, half of them sputtered nitrides and most with one reading, it was 0.30 eV off (root mean square). The difference between two contacts was 0.36 eV off, which is worse than the 0.26 eV of predicting none, and had the right sign in only 7 of 18 pairs that differ by 0.2 eV or more. Three of the nitrides, including the worst miss, had an amorphous layer at the interface, which the calculation lacks, but it fails without them too. SiGe and interface energies are unchecked. So these values are this method's, and aren't known to be a real contact's.", "properties": {}}, "known_limit": "Where our DFT code holds a lanthanide's 4f shell in the core, it uses pslibrary's PAW files with an added f projector. That projector was set by agreement with VASP, so a repeat in VASP isn't wholly independent.", "notes": ["the 4f electrons of Er are held in the core, as for a trivalent atom", "every interface is clean and at 0 K; the search lets the outer 3 to 4 Å of each crystal mix, which for a reactive metal can take up most or all of the contact, as that may be only 11 Å thick", "the search is short and can miss the lowest arrangement, and the barriers have no image lowering or band bending", "the k-mesh is shifted to leave out the zone's centre, so states at a band's very edge aren't sampled; a negative barrier means that the Fermi level lies in the band, and its size is rough", "VASP supplied the band edges' small steps from the k-mesh to the true extrema, and the spin–orbit shift", "the learned potential was given Y in place of Er"], "caution": "Some of these results are doubtful; see the notes after them.", "electron_barrier_eV": 0.24, "hole_barrier_eV": 0.88, "hse06_band_gap_eV": 1.12, "interface_energy_J_per_m2": 0.92, "interface_energy_with_no_reservoir_J_per_m2": 1.48, "values_are": "means over the cells", "cells_without_a_result": 0, "barrier_standard_error_eV": 0.08, "barrier_standard_error_is": "from the 0.14 eV by which such a contact's cells usually scatter", "chemical_potentials_against_the_elements_eV": {"Si": 0.0, "Er": -1.21, "H": -0.61}, "cells": [{"contact_face": "(110)", "contact_strains_percent": [6.7, 6.7], "area_angstrom2": 41.8, "formula": "H28Er16Si52", "electron_barrier_eV": 0.11, "hole_barrier_eV": 1.01, "interface_energy_J_per_m2": 0.75, "k_mesh": [4, 4, 1], "largest_force_eV_per_angstrom": 0.046, "relaxation_settled": true, "thickest_mixed_layer_angstrom": 0.0, "contact_atoms": 44, "contact_atoms_over_3.6_angstrom_from_the_semiconductors": 24, "structure_from_the_learned_potential": {"lattice_angstrom": [[3.846, 5.44, 0.0], [-3.846, 5.44, 0.0], [-1.977, 2.685, 37.989]], "species": ["H", "H", "H", "H", "Er", "Er", "H", "H", "Er", "Er", "Si", "Si", "Si", "Si", "Si", "Si", "Si", "Si", "Si", "Si", "Si", "Si", "Si", "Si", "Si", "Si", "Si", "Si", "Si", "Si", "Si", "Si", "Si", "Si", "Si", "Si", "Si", "Si", "Si", "Si", "Si", "Si", "Si", "Si", "Si", "Si", "Si", "Si", "Si", "Si", "Si", "Si", "Si", "Si", "Si", "Si", "Si", "Si", "Si", "Si", "Si", "Si", "Er", "Er", "H", "H", "Er", "Er", "H", "H", "H", "H", "Er", "Er", "H", "H", "H", "H", "Er", "Er", "H", "H", "H", "H", "Er", "Er", "H", "H", "H", "H", "Er", "Er", "H", "H", "H", "H"], "cartesian_positions_angstrom": [[-1.949, 6.916, -14.573], [1.995, 6.916, -14.573], [-1.894, 4.147, -14.482], [1.943, 4.146, -14.482], [0.024, 2.752, -14.338], [0.024, 8.19, -14.318], [0.022, 6.154, -13.663], [0.022, 1.042, -13.112], [1.946, 5.581, -12.775], [-1.903, 5.581, -12.776], [-1.879, 8.118, -11.576], [1.917, 8.118, -11.576], [0.019, 3.932, -11.411], [0.019, 9.403, -11.393], [-1.904, 6.805, -9.623], [1.929, 6.806, -9.623], [0.012, 5.434, -9.618], [-3.835, 5.46, -9.603], [-1.919, 2.73, -7.697], [1.934, 2.731, -7.697], [0.009, 9.528, -7.685], [0.008, 4.079, -7.689], [-1.917, 6.801, -5.774], [1.925, 6.8, -5.774], [-3.843, 5.446, -5.764], [0.003, 5.441, -5.768], [0.0, 9.519, -3.846], [0.0, 4.08, -3.846], [1.923, 2.72, -3.846], [-1.923, 2.72, -3.846], [-1.923, 6.8, -1.923], [1.923, 6.8, -1.923], [-3.846, 5.44, -1.923], [0.0, 5.44, -1.923], [0.0, 9.519, 0.0], [0.0, 4.08, 0.0], [-1.923, 8.159, 0.0], [-1.923, 2.72, 0.0], [-1.923, 6.8, 1.923], [1.923, 6.8, 1.923], [-3.846, 5.44, 1.923], [0.0, 5.44, 1.923], [0.0, 9.519, 3.846], [0.0, 4.08, 3.846], [-1.923, 8.159, 3.846], [-1.923, 2.72, 3.846], [-1.927, 6.795, 5.772], [1.92, 6.796, 5.772], [-3.851, 5.438, 5.769], [-0.004, 5.439, 5.769], [-0.007, 9.512, 7.688], [-0.006, 4.073, 7.688], [-1.93, 2.72, 7.697], [1.916, 2.72, 7.697], [-0.011, 10.872, 9.616], [-0.011, 5.432, 9.616], [-1.934, 6.789, 9.62], [1.913, 6.789, 9.62], [-0.014, 3.928, 11.405], [-0.014, 9.368, 11.405], [-1.936, 8.104, 11.568], [1.91, 8.104, 11.568], [-1.938, 5.564, 12.774], [1.909, 5.564, 12.774], [-0.014, 6.423, 13.194], [-0.014, 0.983, 13.196], [-0.017, 2.735, 14.341], [-0.017, 8.174, 14.341], [-1.939, 4.116, 14.496], [1.908, 4.116, 14.496], [-1.94, 6.877, 14.579], [1.906, 6.877, 14.579], [1.908, 5.44, 16.33], [-1.939, 5.441, 16.33], [-0.017, 4.097, 16.26], [-0.017, 9.537, 16.26], [-0.019, 6.804, 16.247], [-0.019, 1.365, 16.247], [-0.019, 2.727, 18.087], [-0.018, 8.167, 18.087], [1.904, 6.844, 18.089], [-1.943, 6.847, 18.089], [-1.944, 4.052, 18.097], [1.902, 4.052, 18.099], [1.901, 5.447, 19.92], [-1.945, 5.448, 19.914], [-0.023, 4.124, 19.92], [-0.023, 9.564, 19.92], [-0.022, 6.771, 19.915], [-0.025, 1.332, 19.915], [-0.034, 2.722, 21.677], [-0.017, 8.161, 21.677], [1.896, 6.804, 21.759], [-1.951, 6.825, 21.748], [-1.951, 4.079, 21.747], [1.894, 4.092, 21.766]]}, "structure_relaxed_in_r2scan": {"lattice_angstrom": [[3.846, 5.44, 0.0], [-3.846, 5.44, 0.0], [-1.959, 2.698, 37.718]], "species": ["H", "H", "H", "H", "Er", "Er", "H", "H", "Er", "Er", "Si", "Si", "Si", "Si", "Si", "Si", "Si", "Si", "Si", "Si", "Si", "Si", "Si", "Si", "Si", "Si", "Si", "Si", "Si", "Si", "Si", "Si", "Si", "Si", "Si", "Si", "Si", "Si", "Si", "Si", "Si", "Si", "Si", "Si", "Si", "Si", "Si", "Si", "Si", "Si", "Si", "Si", "Si", "Si", "Si", "Si", "Si", "Si", "Si", "Si", "Si", "Si", "Er", "Er", "H", "H", "Er", "Er", "H", "H", "H", "H", "Er", "Er", "H", "H", "H", "H", "Er", "Er", "H", "H", "H", "H", "Er", "Er", "H", "H", "H", "H", "Er", "Er", "H", "H", "H", "H"], "cartesian_positions_angstrom": [[-1.922, 6.907, -14.547], [1.948, 6.907, -14.547], [-1.888, 4.103, -14.444], [1.915, 4.103, -14.444], [0.013, 2.728, -14.311], [0.012, 8.197, -14.304], [0.011, 6.443, -13.182], [0.011, 1.117, -12.972], [1.95, 5.592, -12.828], [-1.929, 5.592, -12.828], [-1.908, 8.134, -11.618], [1.929, 8.134, -11.618], [0.01, 3.992, -11.416], [0.01, 9.426, -11.399], [-1.915, 6.797, -9.655], [1.932, 6.796, -9.655], [0.008, 5.433, -9.595], [-3.838, 5.435, -9.588], [-1.918, 2.716, -7.714], [1.929, 2.716, -7.714], [0.005, 9.516, -7.675], [0.005, 4.077, -7.679], [-1.92, 6.799, -5.779], [1.926, 6.8, -5.779], [-3.844, 5.434, -5.761], [0.003, 5.434, -5.763], [0.0, 9.519, -3.846], [0.0, 4.08, -3.846], [1.923, 2.72, -3.846], [-1.923, 2.72, -3.846], [-1.923, 6.8, -1.923], [1.923, 6.8, -1.923], [-3.846, 5.44, -1.923], [0.0, 5.44, -1.923], [0.0, 9.519, 0.0], [0.0, 4.08, 0.0], [-1.923, 8.159, 0.0], [-1.923, 2.72, 0.0], [-1.923, 6.8, 1.923], [1.923, 6.8, 1.923], [-3.846, 5.44, 1.923], [0.0, 5.44, 1.923], [0.0, 9.519, 3.846], [0.0, 4.08, 3.846], [-1.923, 8.159, 3.846], [-1.923, 2.72, 3.846], [-1.927, 6.799, 5.786], [1.92, 6.799, 5.786], [-3.85, 5.432, 5.769], [-0.003, 5.432, 5.769], [-0.004, 9.512, 7.69], [-0.004, 4.073, 7.69], [-1.927, 2.71, 7.73], [1.919, 2.709, 7.732], [-0.007, 10.862, 9.615], [-0.006, 5.422, 9.615], [-1.93, 6.789, 9.681], [1.917, 6.79, 9.679], [-0.009, 3.991, 11.45], [-0.009, 9.43, 11.45], [-1.932, 8.122, 11.657], [1.914, 8.123, 11.654], [-1.934, 5.579, 12.903], [1.912, 5.581, 12.902], [-0.011, 6.501, 13.133], [-0.011, 1.061, 13.133], [-0.01, 2.729, 14.386], [-0.017, 8.169, 14.387], [-1.937, 4.085, 14.52], [1.909, 4.087, 14.516], [-1.937, 6.89, 14.623], [1.91, 6.894, 14.626], [1.907, 5.448, 16.308], [-1.94, 5.458, 16.308], [-0.02, 4.136, 16.254], [-0.012, 9.576, 16.254], [-0.012, 6.806, 16.239], [-0.02, 1.366, 16.239], [-0.019, 2.74, 18.02], [-0.018, 8.179, 18.02], [1.905, 6.878, 18.022], [-1.942, 6.885, 18.029], [-1.942, 4.026, 18.024], [1.905, 4.02, 18.034], [1.903, 5.458, 19.792], [-1.944, 5.459, 19.791], [-0.019, 4.164, 19.788], [-0.023, 9.604, 19.789], [-0.023, 6.738, 19.784], [-0.019, 1.298, 19.784], [-0.046, 2.73, 21.493], [0.004, 8.17, 21.493], [1.902, 6.849, 21.555], [-1.945, 6.857, 21.563], [-1.945, 4.079, 21.558], [1.901, 4.079, 21.576]]}}, {"contact_face": "(100)", "contact_strains_percent": [6.7, 0.5], "area_angstrom2": 83.7, "formula": "H60Er36Si108", "electron_barrier_eV": 0.24, "hole_barrier_eV": 0.88, "interface_energy_J_per_m2": 0.95, "k_mesh": [6, 2, 1], "largest_force_eV_per_angstrom": 0.058, "relaxation_settled": true, "thickest_mixed_layer_angstrom": 0.0, "contact_atoms": 96, "contact_atoms_over_3.6_angstrom_from_the_semiconductors": 60, "structure_from_the_learned_potential": {"lattice_angstrom": [[0.0, 5.44, 0.0], [-15.386, 0.0, 0.0], [7.679, -0.028, 40.765]], "species": ["Er", "Er", "Er", "Er", "Er", "Er", "H", "H", "H", "H", "H", "H", "H", "H", "H", "H", "H", "H", "Er", "Er", "Er", "Er", "Er", "Er", "Si", "Si", "Si", "Si", "Si", "Si", "Si", "Si", "Si", "Si", "Si", "Si", "Si", "Si", "Si", "Si", "Si", "Si", "Si", "Si", "Si", "Si", "Si", "Si", "Si", "Si", "Si", "Si", "Si", "Si", "Si", "Si", "Si", "Si", "Si", "Si", "Si", "Si", "Si", "Si", "Si", "Si", "Si", "Si", "Si", "Si", "Si", "Si", "Si", "Si", "Si", "Si", "Si", "Si", "Si", "Si", "Si", "Si", "Si", "Si", "Si", "Si", "Si", "Si", "Si", "Si", "Si", "Si", "Si", "Si", "Si", "Si", "Si", "Si", "Si", "Si", "Si", "Si", "Si", "Si", "Si", "Si", "Si", "Si", "Si", "Si", "Si", "Si", "Si", "Si", "Si", "Si", "Si", "Si", "Si", "Si", "Si", "Si", "Si", "Si", "Si", "Si", "Si", "Si", "Si", "Si", "Si", "Si", "Er", "Er", "Er", "Er", "Er", "Er", "H", "H", "H", "H", "H", "H", "H", "H", "H", "H", "H", "H", "Er", "Er", "Er", "Er", "Er", "Er", "H", "H", "H", "H", "H", "H", "H", "H", "H", "H", "H", "H", "Er", "Er", "Er", "Er", "Er", "Er", "H", "H", "H", "H", "H", "H", "H", "H", "H", "H", "H", "H", "Er", "Er", "Er", "Er", "Er", "Er", "H", "H", "H", "H", "H", "H", "H", "H", "H", "H", "H", "H"], "cartesian_positions_angstrom": [[-11.533, 0.467, -16.562], [-3.841, 3.225, -16.519], [-8.986, 3.212, -16.54], [-14.081, 3.212, -16.54], [-6.438, 0.52, -16.442], [-1.241, 0.521, -16.443], [-12.819, 1.774, -15.262], [-10.248, 1.776, -15.261], [-2.586, 4.578, -15.234], [-5.095, 4.576, -15.232], [-12.806, 4.553, -15.228], [-10.262, 4.551, -15.226], [-7.786, 1.893, -15.201], [-15.281, 1.895, -15.2], [-2.568, 1.909, -15.19], [-5.114, 1.91, -15.188], [-7.796, 4.6, -15.182], [-15.27, 4.601, -15.183], [-11.532, 3.119, -14.108], [-1.249, 3.274, -14.009], [-6.433, 3.27, -14.007], [-3.838, 0.508, -13.917], [-9.132, 0.468, -13.846], [-13.928, 0.468, -13.845], [-6.514, 0.565, -12.787], [-1.16, 0.565, -12.788], [-9.581, 2.88, -11.87], [-13.476, 2.879, -11.867], [-3.835, 3.788, -11.852], [-11.526, 4.448, -11.713], [-0.116, 4.177, -11.444], [-7.554, 4.18, -11.443], [-5.78, 2.439, -11.378], [-1.891, 2.436, -11.378], [-13.482, 1.528, -9.792], [-9.579, 1.531, -9.793], [-3.838, 5.218, -9.745], [-11.529, 0.179, -9.707], [-7.722, 0.04, -9.524], [-15.34, 0.038, -9.524], [-5.712, 1.214, -9.447], [-1.963, 1.214, -9.446], [-11.532, 4.17, -7.78], [-13.428, 2.756, -7.758], [-9.637, 2.757, -7.758], [-3.84, 4.035, -7.701], [-7.707, 4.066, -7.654], [-5.761, 2.7, -7.631], [-15.358, 4.064, -7.655], [-1.92, 2.7, -7.63], [-13.441, 1.382, -5.807], [-9.631, 1.383, -5.808], [-5.771, 1.338, -5.735], [-1.914, 1.338, -5.734], [-11.536, 0.004, -5.788], [-7.709, 0.009, -5.755], [-3.843, -0.012, -5.783], [0.022, 0.007, -5.756], [-11.539, 4.08, -3.846], [-7.693, 4.08, -3.846], [-3.846, 4.08, -3.846], [0.0, 4.08, -3.846], [-9.616, 2.72, -3.846], [-5.77, 2.72, -3.846], [-1.923, 2.72, -3.846], [-13.462, 2.72, -3.846], [-9.616, 1.36, -1.923], [-5.77, 1.36, -1.923], [-1.923, 1.36, -1.923], [-13.462, 1.36, -1.923], [-7.693, 0.0, -1.923], [-3.846, 0.0, -1.923], [0.0, 0.0, -1.923], [-11.539, 0.0, -1.923], [-7.693, 4.08, 0.0], [-3.846, 4.08, 0.0], [0.0, 4.08, 0.0], [-11.539, 4.08, 0.0], [-5.77, 2.72, 0.0], [-1.923, 2.72, 0.0], [-13.462, 2.72, 0.0], [-9.616, 2.72, 0.0], [-5.77, 1.36, 1.923], [-1.923, 1.36, 1.923], [-13.462, 1.36, 1.923], [-9.616, 1.36, 1.923], [-3.846, 0.0, 1.923], [0.0, 0.0, 1.923], [-11.539, 0.0, 1.923], [-7.693, 0.0, 1.923], [-3.846, 4.08, 3.846], [0.0, 4.08, 3.846], [-11.539, 4.08, 3.846], [-7.693, 4.08, 3.846], [-1.923, 2.72, 3.846], [-13.462, 2.72, 3.846], [-9.616, 2.72, 3.846], [-5.77, 2.72, 3.846], [-1.921, 1.334, 5.734], [-13.447, 1.378, 5.806], [-9.638, 1.378, 5.806], [-5.778, 1.334, 5.733], [0.016, 0.003, 5.758], [-11.543, -0.001, 5.79], [-7.716, 0.003, 5.758], [-3.85, -0.016, 5.785], [-1.933, 2.692, 7.632], [-7.721, 4.054, 7.654], [-5.774, 2.69, 7.632], [-15.369, 4.055, 7.654], [-3.853, 4.024, 7.7], [-9.651, 2.744, 7.759], [-13.44, 2.745, 7.76], [-11.545, 4.16, 7.779], [-1.98, 1.198, 9.443], [-5.731, 1.198, 9.444], [-7.741, 0.025, 9.524], [-15.357, 0.024, 9.526], [-11.547, 0.159, 9.711], [-3.855, 5.204, 9.745], [-9.598, 1.512, 9.792], [-13.497, 1.511, 9.791], [-1.913, 2.416, 11.378], [-5.802, 2.417, 11.378], [-7.576, 4.16, 11.443], [-0.14, 4.16, 11.446], [-11.547, 4.425, 11.715], [-3.857, 3.768, 11.848], [-13.496, 2.861, 11.866], [-9.601, 2.858, 11.87], [-1.182, 0.541, 12.791], [-6.535, 0.54, 12.793], [-13.952, 0.449, 13.853], [-9.157, 0.448, 13.853], [-3.863, 0.479, 13.925], [-6.46, 3.244, 14.01], [-1.275, 3.249, 14.011], [-11.555, 3.097, 14.113], [-15.295, 4.579, 15.183], [-7.817, 4.574, 15.186], [-5.138, 1.881, 15.19], [-2.59, 1.884, 15.191], [-15.302, 1.869, 15.205], [-7.809, 1.87, 15.208], [-10.284, 4.531, 15.231], [-12.828, 4.53, 15.234], [-5.12, 4.551, 15.236], [-2.608, 4.549, 15.24], [-12.842, 1.756, 15.268], [-10.27, 1.755, 15.266], [-1.263, 0.496, 16.446], [-6.461, 0.494, 16.447], [-14.103, 3.189, 16.544], [-9.007, 3.188, 16.545], [-3.863, 3.197, 16.523], [-11.554, 0.444, 16.567], [-10.27, 4.546, 17.844], [-7.713, 1.82, 17.803], [-0.014, 4.577, 17.792], [-12.837, 1.822, 17.84], [-5.164, 4.581, 17.784], [-2.559, 1.821, 17.781], [-12.84, 4.546, 17.844], [-10.273, 1.822, 17.842], [-2.561, 4.581, 17.784], [-0.011, 1.82, 17.804], [-7.71, 4.576, 17.793], [-5.166, 1.82, 17.782], [-14.119, 0.471, 19.111], [-11.553, 3.185, 19.126], [-3.86, 0.474, 19.066], [-1.29, 3.196, 19.073], [-8.986, 0.47, 19.111], [-6.429, 3.196, 19.073], [-10.265, 1.831, 20.411], [-7.706, 4.548, 20.386], [-0.013, 1.842, 20.385], [-12.837, 4.557, 20.41], [-5.146, 1.83, 20.359], [-2.575, 4.556, 20.36], [-12.84, 1.831, 20.412], [-10.269, 4.557, 20.411], [-2.573, 1.83, 20.359], [-0.014, 4.548, 20.386], [-7.706, 1.841, 20.386], [-5.144, 4.556, 20.361], [-14.12, 3.196, 21.698], [-11.55, 0.475, 21.704], [-3.857, 3.183, 21.645], [-1.291, 0.469, 21.66], [-8.981, 3.196, 21.697], [-6.423, 0.47, 21.66], [-10.248, 4.582, 22.986], [-7.698, 1.82, 22.966], [-0.012, 4.575, 22.98], [-12.852, 1.821, 22.99], [-5.142, 4.544, 22.926], [-2.575, 1.819, 22.93], [-12.853, 4.581, 22.986], [-10.248, 1.82, 22.989], [-2.572, 4.543, 22.926], [-0.016, 1.818, 22.968], [-7.702, 4.574, 22.978], [-5.14, 1.819, 22.931]]}, "structure_relaxed_in_r2scan": {"lattice_angstrom": [[0.0, 5.44, 0.0], [-15.386, 0.0, 0.0], [7.674, -0.03, 40.368]], "species": ["Er", "Er", "Er", "Er", "Er", "Er", "H", "H", "H", "H", "H", "H", "H", "H", "H", "H", "H", "H", "Er", "Er", "Er", "Er", "Er", "Er", "Si", "Si", "Si", "Si", "Si", "Si", "Si", "Si", "Si", "Si", "Si", "Si", "Si", "Si", "Si", "Si", "Si", "Si", "Si", "Si", "Si", "Si", "Si", "Si", "Si", "Si", "Si", "Si", "Si", "Si", "Si", "Si", "Si", "Si", "Si", "Si", "Si", "Si", "Si", "Si", "Si", "Si", "Si", "Si", "Si", "Si", "Si", "Si", "Si", "Si", "Si", "Si", "Si", "Si", "Si", "Si", "Si", "Si", "Si", "Si", "Si", "Si", "Si", "Si", "Si", "Si", "Si", "Si", "Si", "Si", "Si", "Si", "Si", "Si", "Si", "Si", "Si", "Si", "Si", "Si", "Si", "Si", "Si", "Si", "Si", "Si", "Si", "Si", "Si", "Si", "Si", "Si", "Si", "Si", "Si", "Si", "Si", "Si", "Si", "Si", "Si", "Si", "Si", "Si", "Si", "Si", "Si", "Si", "Er", "Er", "Er", "Er", "Er", "Er", "H", "H", "H", "H", "H", "H", "H", "H", "H", "H", "H", "H", "Er", "Er", "Er", "Er", "Er", "Er", "H", "H", "H", "H", "H", "H", "H", "H", "H", "H", "H", "H", "Er", "Er", "Er", "Er", "Er", "Er", "H", "H", "H", "H", "H", "H", "H", "H", "H", "H", "H", "H", "Er", "Er", "Er", "Er", "Er", "Er", "H", "H", "H", "H", "H", "H", "H", "H", "H", "H", "H", "H"], "cartesian_positions_angstrom": [[-11.533, 0.496, -16.492], [-3.84, 3.223, -16.416], [-8.986, 3.231, -16.463], [-14.08, 3.231, -16.463], [-6.455, 0.529, -16.331], [-1.225, 0.529, -16.331], [-12.813, 1.811, -15.215], [-10.253, 1.812, -15.215], [-2.602, 4.556, -15.171], [-5.079, 4.556, -15.171], [-12.804, 4.567, -15.157], [-10.262, 4.567, -15.157], [-7.829, 1.914, -15.144], [-15.237, 1.914, -15.144], [-2.578, 1.912, -15.116], [-5.102, 1.913, -15.116], [-7.82, 4.588, -15.102], [-15.246, 4.588, -15.102], [-11.533, 3.148, -14.127], [-1.247, 3.272, -14.017], [-6.434, 3.272, -14.016], [-3.84, 0.453, -13.953], [-9.151, 0.526, -13.883], [-13.916, 0.526, -13.883], [-6.524, 0.567, -12.82], [-1.158, 0.567, -12.82], [-9.618, 2.808, -11.87], [-13.452, 2.808, -11.87], [-3.842, 3.847, -11.842], [-11.535, 4.373, -11.703], [-0.098, 4.16, -11.488], [-7.586, 4.16, -11.488], [-5.782, 2.468, -11.407], [-1.902, 2.468, -11.407], [-13.481, 1.499, -9.785], [-9.591, 1.499, -9.785], [-3.843, 5.228, -9.742], [-11.536, 0.142, -9.716], [-7.725, 0.022, -9.553], [-15.347, 0.022, -9.553], [-5.725, 1.214, -9.479], [-1.961, 1.214, -9.479], [-11.537, 4.156, -7.781], [-13.434, 2.738, -7.759], [-9.639, 2.738, -7.759], [-3.844, 4.035, -7.704], [-7.709, 4.059, -7.672], [-5.764, 2.693, -7.652], [-15.364, 4.059, -7.672], [-1.924, 2.693, -7.652], [-13.442, 1.378, -5.805], [-9.633, 1.378, -5.805], [-5.774, 1.34, -5.744], [-1.915, 1.34, -5.744], [-11.538, -0.004, -5.793], [-7.709, 0.002, -5.767], [-3.845, -0.012, -5.788], [0.02, 0.002, -5.767], [-11.539, 4.08, -3.846], [-7.693, 4.08, -3.846], [-3.846, 4.08, -3.846], [0.0, 4.08, -3.846], [-9.616, 2.72, -3.846], [-5.77, 2.72, -3.846], [-1.923, 2.72, -3.846], [-13.462, 2.72, -3.846], [-9.616, 1.36, -1.923], [-5.77, 1.36, -1.923], [-1.923, 1.36, -1.923], [-13.462, 1.36, -1.923], [-7.693, 0.0, -1.923], [-3.846, 0.0, -1.923], [0.0, 0.0, -1.923], [-11.539, 0.0, -1.923], [-7.693, 4.08, 0.0], [-3.846, 4.08, 0.0], [0.0, 4.08, 0.0], [-11.539, 4.08, 0.0], [-5.77, 2.72, 0.0], [-1.923, 2.72, 0.0], [-13.462, 2.72, 0.0], [-9.616, 2.72, 0.0], [-5.77, 1.36, 1.923], [-1.923, 1.36, 1.923], [-13.462, 1.36, 1.923], [-9.616, 1.36, 1.923], [-3.846, 0.0, 1.923], [0.0, 0.0, 1.923], [-11.539, 0.0, 1.923], [-7.693, 0.0, 1.923], [-3.846, 4.08, 3.846], [0.0, 4.08, 3.846], [-11.539, 4.08, 3.846], [-7.693, 4.08, 3.846], [-1.923, 2.72, 3.846], [-13.462, 2.72, 3.846], [-9.616, 2.72, 3.846], [-5.77, 2.72, 3.846], [-1.919, 1.342, 5.756], [-13.446, 1.378, 5.816], [-9.636, 1.377, 5.817], [-5.777, 1.342, 5.756], [0.016, -0.003, 5.779], [-11.541, -0.009, 5.806], [-7.712, -0.003, 5.779], [-3.848, -0.016, 5.798], [-1.93, 2.688, 7.677], [-7.715, 4.057, 7.696], [-5.77, 2.687, 7.677], [-15.37, 4.058, 7.697], [-3.85, 4.035, 7.728], [-9.645, 2.731, 7.784], [-13.44, 2.731, 7.784], [-11.542, 4.153, 7.806], [-1.967, 1.213, 9.517], [-5.735, 1.213, 9.518], [-7.732, 0.01, 9.591], [-15.356, 0.011, 9.592], [-11.544, 0.127, 9.76], [-3.851, 5.223, 9.774], [-9.599, 1.491, 9.82], [-13.489, 1.491, 9.819], [-1.911, 2.458, 11.458], [-5.795, 2.458, 11.46], [-7.595, 4.15, 11.538], [-0.111, 4.151, 11.54], [-11.544, 4.352, 11.755], [-3.853, 3.842, 11.891], [-13.466, 2.79, 11.923], [-9.626, 2.788, 11.924], [-1.176, 0.553, 12.882], [-6.538, 0.551, 12.882], [-13.94, 0.514, 13.976], [-9.163, 0.512, 13.974], [-3.858, 0.424, 14.043], [-6.459, 3.243, 14.092], [-1.264, 3.248, 14.092], [-11.55, 3.135, 14.2], [-15.272, 4.567, 15.199], [-7.833, 4.566, 15.199], [-5.126, 1.888, 15.213], [-2.593, 1.888, 15.213], [-15.263, 1.892, 15.244], [-7.841, 1.89, 15.246], [-10.28, 4.548, 15.253], [-12.824, 4.548, 15.251], [-5.103, 4.527, 15.266], [-2.616, 4.528, 15.267], [-12.828, 1.799, 15.308], [-10.274, 1.797, 15.308], [-1.246, 0.503, 16.453], [-6.472, 0.502, 16.453], [-14.1, 3.209, 16.571], [-9.005, 3.208, 16.572], [-3.86, 3.196, 16.523], [-11.552, 0.475, 16.6], [-10.269, 4.566, 17.816], [-7.716, 1.833, 17.762], [-0.007, 4.586, 17.754], [-12.831, 1.833, 17.81], [-5.166, 4.572, 17.729], [-2.553, 1.825, 17.735], [-12.835, 4.567, 17.816], [-10.273, 1.832, 17.811], [-2.553, 4.573, 17.729], [-0.002, 1.834, 17.762], [-7.711, 4.586, 17.754], [-5.166, 1.824, 17.735], [-14.113, 0.483, 19.03], [-11.552, 3.198, 19.027], [-3.859, 0.478, 18.955], [-1.289, 3.205, 18.979], [-8.992, 0.482, 19.03], [-6.429, 3.205, 18.979], [-10.27, 1.838, 20.292], [-7.708, 4.553, 20.254], [-0.012, 1.848, 20.255], [-12.836, 4.565, 20.292], [-5.142, 1.838, 20.216], [-2.577, 4.563, 20.216], [-12.835, 1.838, 20.292], [-10.269, 4.565, 20.293], [-2.576, 1.838, 20.216], [-0.011, 4.553, 20.254], [-7.707, 1.848, 20.255], [-5.141, 4.563, 20.216], [-14.121, 3.204, 21.527], [-11.552, 0.477, 21.55], [-3.859, 3.194, 21.478], [-1.297, 0.48, 21.472], [-8.983, 3.204, 21.528], [-6.422, 0.479, 21.472], [-10.245, 4.574, 22.771], [-7.697, 1.828, 22.737], [-0.018, 4.584, 22.747], [-12.86, 1.82, 22.766], [-5.145, 4.562, 22.681], [-2.58, 1.826, 22.687], [-12.859, 4.574, 22.772], [-10.244, 1.82, 22.766], [-2.573, 4.562, 22.681], [-0.021, 1.828, 22.737], [-7.7, 4.584, 22.747], [-5.138, 1.826, 22.687]]}}, {"contact_face": "(110)", "contact_strains_percent": [6.7, 6.7], "area_angstrom2": 62.8, "formula": "H41Er24Si76", "electron_barrier_eV": 0.36, "hole_barrier_eV": 0.76, "interface_energy_J_per_m2": 1.05, "k_mesh": [4, 4, 1], "largest_force_eV_per_angstrom": 0.073, "relaxation_settled": true, "thickest_mixed_layer_angstrom": 0.0, "contact_atoms": 65, "contact_atoms_over_3.6_angstrom_from_the_semiconductors": 36, "structure_from_the_learned_potential": {"lattice_angstrom": [[3.846, 5.44, 0.0], [-7.693, 5.44, 0.0], [-2.665, 0.809, 37.719]], "species": ["H", "H", "H", "H", "H", "Er", "H", "H", "Er", "Er", "H", "H", "Er", "Er", "Er", "Si", "Si", "Si", "Si", "Si", "Si", "Si", "Si", "Si", "Si", "Si", "Si", "Si", "Si", "Si", "Si", "Si", "Si", "Si", "Si", "Si", "Si", "Si", "Si", "Si", "Si", "Si", "Si", "Si", "Si", "Si", "Si", "Si", "Si", "Si", "Si", "Si", "Si", "Si", "Si", "Si", "Si", "Si", "Si", "Si", "Si", "Si", "Si", "Si", "Si", "Si", "Si", "Si", "Si", "Si", "Si", "Si", "Si", "Si", "Si", "Si", "Si", "Si", "Si", "Si", "Si", "Si", "Si", "Si", "Si", "Si", "Si", "Si", "Si", "Si", "Si", "Er", "Er", "Er", "H", "H", "Er", "Er", "H", "H", "Er", "H", "H", "H", "H", "Er", "Er", "Er", "H", "H", "H", "H", "H", "H", "Er", "Er", "Er", "H", "H", "H", "H", "H", "H", "Er", "Er", "Er", "H", "H", "H", "H", "H", "H", "Er", "Er", "Er", "H", "H", "H", "H", "H", "H"], "cartesian_positions_angstrom": [[0.547, 4.834, -14.484], [-0.676, 8.454, -14.427], [-0.511, 0.418, -14.41], [-5.753, 6.63, -14.354], [-3.174, 7.543, -14.352], [-2.468, 9.797, -14.349], [2.348, 3.694, -14.337], [-1.902, 3.871, -14.305], [0.171, 2.616, -14.252], [-1.193, 6.21, -14.151], [-4.112, 5.163, -13.706], [0.722, 6.938, -13.463], [2.012, 5.243, -12.685], [-3.309, 3.546, -12.508], [-4.431, 6.901, -12.438], [-1.842, 7.775, -11.649], [-3.122, 9.741, -11.622], [-0.595, 4.568, -11.588], [-1.047, 2.272, -11.493], [1.16, 2.835, -11.346], [-3.825, 5.379, -9.869], [-5.777, 6.82, -9.567], [-3.757, 10.762, -9.581], [2.001, 6.696, -9.559], [-0.057, 5.523, -9.537], [-1.993, 6.834, -9.527], [-3.861, 4.121, -7.821], [-1.924, 2.741, -7.719], [0.018, 4.071, -7.689], [1.942, 2.724, -7.65], [-1.913, 8.186, -7.647], [-3.83, 9.493, -7.635], [-1.913, 6.793, -5.762], [-5.76, 6.785, -5.756], [-1.932, 1.38, -5.781], [-3.835, 5.423, -5.815], [-0.009, 0.019, -5.757], [0.005, 5.438, -5.766], [-3.846, 4.08, -3.846], [-3.846, 9.519, -3.846], [0.0, 4.08, -3.846], [-1.923, 8.159, -3.846], [1.923, 2.72, -3.846], [-1.923, 2.72, -3.846], [-1.923, 6.8, -1.923], [-5.77, 6.8, -1.923], [-1.923, 1.36, -1.923], [-3.846, 5.44, -1.923], [0.0, 0.0, -1.923], [0.0, 5.44, -1.923], [-3.846, 4.08, 0.0], [-3.846, 9.519, 0.0], [0.0, 4.08, 0.0], [-1.923, 8.159, 0.0], [1.923, 2.72, 0.0], [-1.923, 2.72, 0.0], [-1.923, 6.8, 1.923], [-5.77, 6.8, 1.923], [-1.923, 1.36, 1.923], [-3.846, 5.44, 1.923], [0.0, 0.0, 1.923], [0.0, 5.44, 1.923], [-3.846, 4.08, 3.846], [-3.846, 9.519, 3.846], [0.0, 4.08, 3.846], [-1.923, 8.159, 3.846], [1.923, 2.72, 3.846], [-1.923, 2.72, 3.846], [-1.928, 6.803, 5.766], [-5.762, 6.782, 5.76], [-1.934, 1.379, 5.818], [-3.837, 5.424, 5.776], [-0.011, 0.014, 5.76], [-0.01, 5.449, 5.761], [-0.01, 4.058, 7.646], [1.904, 2.749, 7.638], [-3.866, 9.516, 7.657], [-3.843, 4.057, 7.706], [-1.941, 8.171, 7.687], [-1.906, 2.68, 7.825], [-3.928, 5.555, 9.529], [0.08, 5.402, 9.532], [-1.864, 6.708, 9.529], [-5.867, 6.917, 9.583], [-3.835, 10.845, 9.587], [-1.935, 1.42, 9.874], [-3.054, 9.412, 11.389], [-4.682, 4.483, 11.442], [-1.3, 7.652, 11.574], [-0.12, 4.421, 11.628], [1.194, 2.49, 11.636], [2.469, 5.301, 12.438], [-2.472, 3.218, 12.522], [-3.903, 6.937, 12.566], [-2.628, 5.306, 13.515], [1.479, 6.817, 13.618], [-0.653, 6.059, 14.119], [-5.863, 4.246, 14.238], [-0.04, 0.217, 14.322], [-3.921, 2.981, 14.326], [0.671, 2.458, 14.39], [-5.161, 6.49, 14.383], [-2.639, 7.531, 14.378], [1.281, 4.64, 14.37], [-1.226, 3.683, 14.384], [-3.87, 6.982, 16.164], [2.548, 5.163, 16.142], [-2.6, 3.359, 16.14], [-1.951, 5.61, 16.079], [-3.242, 9.259, 16.114], [-0.7, 1.972, 16.153], [0.613, 6.542, 16.08], [-4.501, 4.72, 16.098], [1.951, 2.905, 16.168], [0.62, 2.442, 17.968], [-0.671, 6.066, 17.927], [-5.793, 4.263, 17.947], [-5.17, 6.519, 17.97], [1.229, 4.711, 17.941], [-3.905, 2.886, 17.926], [-2.559, 7.445, 17.951], [0.008, 0.189, 17.953], [-1.296, 3.82, 17.938], [-2.608, 3.346, 19.753], [-3.866, 6.981, 19.788], [2.546, 5.17, 19.749], [-0.695, 1.988, 19.767], [-1.972, 5.619, 19.779], [-3.248, 9.239, 19.777], [1.927, 2.908, 19.787], [0.624, 6.538, 19.77], [-4.489, 4.726, 19.784], [-5.786, 4.25, 21.565], [0.608, 2.458, 21.572], [-0.649, 6.022, 21.587], [-3.884, 2.914, 21.618], [-5.164, 6.524, 21.626], [1.267, 4.721, 21.543], [-1.337, 3.782, 21.528], [-2.566, 7.463, 21.613], [0.009, 0.22, 21.568]]}, "structure_relaxed_in_r2scan": {"lattice_angstrom": [[3.846, 5.44, 0.0], [-7.693, 5.44, 0.0], [-2.674, 0.804, 37.388]], "species": ["H", "H", "H", "H", "H", "Er", "H", "H", "Er", "Er", "H", "H", "Er", "Er", "Er", "Si", "Si", "Si", "Si", "Si", "Si", "Si", "Si", "Si", "Si", "Si", "Si", "Si", "Si", "Si", "Si", "Si", "Si", "Si", "Si", "Si", "Si", "Si", "Si", "Si", "Si", "Si", "Si", "Si", "Si", "Si", "Si", "Si", "Si", "Si", "Si", "Si", "Si", "Si", "Si", "Si", "Si", "Si", "Si", "Si", "Si", "Si", "Si", "Si", "Si", "Si", "Si", "Si", "Si", "Si", "Si", "Si", "Si", "Si", "Si", "Si", "Si", "Si", "Si", "Si", "Si", "Si", "Si", "Si", "Si", "Si", "Si", "Si", "Si", "Si", "Si", "Er", "Er", "Er", "H", "H", "Er", "Er", "H", "H", "Er", "H", "H", "H", "H", "Er", "Er", "Er", "H", "H", "H", "H", "H", "H", "Er", "Er", "Er", "H", "H", "H", "H", "H", "H", "Er", "Er", "Er", "H", "H", "H", "H", "H", "H", "Er", "Er", "Er", "H", "H", "H", "H", "H", "H"], "cartesian_positions_angstrom": [[0.56, 4.889, -14.426], [-0.648, 8.453, -14.341], [-0.529, 0.434, -14.323], [-5.749, 6.623, -14.226], [-3.177, 7.517, -14.259], [-2.438, 9.804, -14.264], [2.33, 3.688, -14.275], [-1.906, 3.899, -14.224], [0.199, 2.632, -14.196], [-1.168, 6.27, -14.099], [-4.249, 5.075, -13.535], [0.633, 6.928, -13.229], [1.961, 5.278, -12.679], [-3.272, 3.534, -12.441], [-4.408, 6.847, -12.373], [-1.867, 7.826, -11.653], [-3.34, 9.634, -11.59], [-0.656, 4.601, -11.663], [-0.983, 2.277, -11.488], [1.229, 2.867, -11.363], [-3.811, 5.364, -9.856], [-5.77, 6.799, -9.58], [-3.756, 10.764, -9.561], [1.994, 6.701, -9.563], [-0.056, 5.509, -9.585], [-1.975, 6.838, -9.541], [-3.853, 4.121, -7.803], [-1.924, 2.736, -7.717], [0.02, 4.066, -7.716], [1.944, 2.707, -7.671], [-1.905, 8.184, -7.651], [-3.831, 9.486, -7.62], [-1.908, 6.794, -5.763], [-5.757, 6.788, -5.761], [-1.932, 1.376, -5.782], [-3.83, 5.424, -5.81], [-0.007, 0.018, -5.754], [0.005, 5.428, -5.782], [-3.846, 4.08, -3.846], [-3.846, 9.519, -3.846], [0.0, 4.08, -3.846], [-1.923, 8.159, -3.846], [1.923, 2.72, -3.846], [-1.923, 2.72, -3.846], [-1.923, 6.8, -1.923], [-5.77, 6.8, -1.923], [-1.923, 1.36, -1.923], [-3.846, 5.44, -1.923], [0.0, 0.0, -1.923], [0.0, 5.44, -1.923], [-3.846, 4.08, 0.0], [-3.846, 9.519, 0.0], [0.0, 4.08, 0.0], [-1.923, 8.159, 0.0], [1.923, 2.72, 0.0], [-1.923, 2.72, 0.0], [-1.923, 6.8, 1.923], [-5.77, 6.8, 1.923], [-1.923, 1.36, 1.923], [-3.846, 5.44, 1.923], [0.0, 0.0, 1.923], [0.0, 5.44, 1.923], [-3.846, 4.08, 3.846], [-3.846, 9.519, 3.846], [0.0, 4.08, 3.846], [-1.923, 8.159, 3.846], [1.923, 2.72, 3.846], [-1.923, 2.72, 3.846], [-1.924, 6.809, 5.783], [-5.761, 6.785, 5.771], [-1.935, 1.377, 5.825], [-3.834, 5.423, 5.784], [-0.01, 0.007, 5.776], [-0.01, 5.442, 5.772], [-0.015, 4.056, 7.67], [1.91, 2.754, 7.65], [-3.859, 9.53, 7.697], [-3.838, 4.062, 7.72], [-1.934, 8.171, 7.717], [-1.908, 2.668, 7.836], [-3.915, 5.556, 9.554], [0.071, 5.384, 9.576], [-1.849, 6.719, 9.577], [-5.86, 6.929, 9.611], [-3.822, 10.856, 9.634], [-1.94, 1.414, 9.907], [-3.084, 9.425, 11.476], [-4.695, 4.502, 11.48], [-1.302, 7.652, 11.651], [-0.098, 4.387, 11.69], [1.349, 2.554, 11.68], [2.449, 5.326, 12.459], [-2.504, 3.221, 12.541], [-3.864, 6.935, 12.672], [-2.551, 5.321, 13.414], [1.381, 6.811, 13.54], [-0.656, 6.034, 14.129], [-5.896, 4.25, 14.27], [-0.049, 0.255, 14.284], [-3.91, 3.009, 14.322], [0.706, 2.494, 14.422], [-5.163, 6.466, 14.395], [-2.61, 7.497, 14.415], [1.268, 4.665, 14.375], [-1.236, 3.656, 14.376], [-3.887, 7.003, 16.162], [2.576, 5.143, 16.111], [-2.602, 3.367, 16.134], [-1.964, 5.592, 16.046], [-3.263, 9.249, 16.099], [-0.71, 1.977, 16.113], [0.631, 6.55, 16.053], [-4.489, 4.72, 16.06], [1.965, 2.918, 16.149], [0.628, 2.423, 17.891], [-0.668, 6.063, 17.828], [-5.799, 4.294, 17.86], [-5.2, 6.53, 17.892], [1.217, 4.719, 17.85], [-3.942, 2.87, 17.842], [-2.533, 7.459, 17.872], [0.023, 0.199, 17.874], [-1.259, 3.82, 17.847], [-2.605, 3.36, 19.618], [-3.883, 6.997, 19.639], [2.538, 5.191, 19.622], [-0.731, 1.986, 19.622], [-1.997, 5.617, 19.634], [-3.275, 9.239, 19.636], [1.948, 2.922, 19.66], [0.658, 6.542, 19.61], [-4.452, 4.739, 19.649], [-5.796, 4.269, 21.339], [0.592, 2.49, 21.357], [-0.632, 5.997, 21.354], [-3.904, 2.931, 21.415], [-5.192, 6.532, 21.435], [1.25, 4.716, 21.356], [-1.32, 3.802, 21.31], [-2.56, 7.483, 21.412], [0.021, 0.226, 21.385]]}}], "notes_on_the_results": {"notes": ["at electron barriers under 0.11 eV the Fermi level is inside r²SCAN's own conduction band, whose electrons may hold the barrier up", "the search could add or remove atoms at the chemical potentials given, as if from a reservoir, and the interface energy includes what that gained; had the two crystals been their only source, with pure elements left over, the same cells would give 1.48 J/m², or less if those elements reacted in turn"]}, "run_times": ["structure search with the learned potential PET-MAD, 4 runs (96 to 204 atoms): 604 to 1,654 s each on 16 vCPUs (AMD EPYC).", "r²SCAN relaxation in our DFT code, 3 runs (96 to 204 atoms): 50 to 266 s each on 16 vCPUs (AMD EPYC, Intel Xeon).", "r²SCAN single point in our DFT code (96 atoms): 152 s on 16 vCPUs (Intel Xeon).", "r²SCAN single point in our DFT code, 2 runs (141 to 204 atoms): 79 to 139 s each on 16 vCPUs (AMD EPYC)."]}